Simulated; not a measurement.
{"formula": "La3ScZn4", "space_group": "P4/mmm", "property": "a calculation that gave no result", "of": {"calculation": "magnetocrystalline anisotropy", "settings": {"functional": "r2SCAN", "self-consistent": false}}, "method": {"name": "magnetocrystalline anisotropy, for the crystal as relaxed in r²SCAN", "program": "dft"}, "caution": "The crystal's structure or ground state is in some doubt; see the notes after the results.", "structure": {"cell": {"a": 3.599, "c": 14.976}, "sites": [["La", "1a", 0, 0, 0], ["La", "2g", 0, 0, 0.2647], ["Sc", "1b", 0, 0, 0.5], ["Zn", "2h", 0.5, 0.5, 0.1311], ["Zn", "2h", 0.5, 0.5, 0.4059]], "relaxed_in": "r²SCAN", "starting_structure": "a calculated one from the Alexandria database"}, "ground_state": {"method": "r²SCAN", "program": "dft", "energy_above_hull_meV_per_atom": 33, "magnetic_order": "ferromagnetic", "kind_of_order_is_decided_in_this_method": false}, "notes_on_the_results": {"notes": ["The anisotropy is not settled, since the spins' response to spin–orbit coupling could not be solved.", "The remaining notes are on the crystal's structure and ground state.", "The magnetic order is undecided, since the lowest states are too close to rank with confidence. DFT often gives a metal weak moments that the real one lacks, so this one's may not be real."]}, "run_times": {"this_calculation": ["r²SCAN single point with force-theorem magnetic anisotropy, stopped by an error (8 atoms, 363 k-points, spin-polarised): 35 s on 16 vCPUs (AMD EPYC)."]}}